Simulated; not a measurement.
{"material": "amorphous Ti₁₀Te₉₀ oxide", "nominal_atomic_percent": {"O": 66.67, "Te": 30.0, "Ti": 3.33}, "how_its_cells_were_made": "The learned potential PET-MAD-S 1.6 cooled 6 melts of about 100 atoms (starting temperature 2700 to 3000 K) at 60 to 65 K/ps, with its pressure corrected to DFT's, to 45% of their starting temperature, and then to 300 K in a few ps. VASP, in r²SCAN+rVV10 without spin, then relaxed each glass's atoms and volume at 0 K. Springs kept the hot anions from pairing. So fast a quench leaves more disorder than a real glass has, and the composition may really crystallise or unmix.", "cell": "Number 3 of 5. One cell's values scatter about the glass's.", "atoms_in_the_cell": {"O": 66, "Te": 30, "Ti": 3}, "structure": {"method": "A learned potential's quench, last relaxed in r²SCAN+rVV10 by our DFT code.", "cubic_cell_side_angstrom": 11.731, "positions_angstrom": {"O": [[6.78, 4.88, 5.49], [1.44, 0.35, 4.07], [0.17, 0.1, 0.4], [3.95, 10.56, 10.57], [10.39, 8.32, 8.51], [5.12, 5.79, 7.57], [2.37, 1.23, 10.09], [5.82, 1.88, 4.31], [4.44, 6.56, 5.19], [11.07, 10.95, 3.03], [7.35, 0.51, 10.11], [4.12, 2.5, 0.19], [4.02, 0.28, 6.35], [0.55, 0.92, 6.63], [4.31, 9.39, 5.03], [6.25, 9.91, 9.45], [0.55, 6.58, 9.93], [8.04, 7.85, 2.75], [3.0, 2.85, 2.66], [5.62, 0.06, 0.41], [7.72, 10.18, 6.81], [5.13, 7.92, 2.6], [6.26, 11.16, 2.92], [7.59, 5.35, 1.68], [4.91, 0.99, 8.96], [0.36, 7.14, 0.72], [9.71, 0.44, 7.68], [0.12, 1.64, 2.47], [1.35, 8.75, 8.98], [4.95, 4.7, 10.4], [2.34, 5.19, 11.45], [10.62, 2.23, 10.69], [0.85, 6.6, 7.15], [3.07, 8.15, 7.01], [6.82, 9.5, 0.92], [2.12, 9.84, 3.26], [3.9, 11.63, 3.91], [9.8, 6.95, 10.62], [11.34, 11.47, 9.55], [2.61, 4.49, 6.77], [11.27, 8.13, 3.34], [1.44, 2.87, 0.38], [10.33, 10.72, 5.75], [8.77, 9.5, 10.84], [3.0, 7.85, 0.9], [0.92, 9.57, 1.21], [8.42, 1.01, 3.21], [9.05, 5.52, 4.11], [8.82, 2.87, 5.12], [2.51, 11.19, 8.32], [2.59, 0.33, 1.37], [9.61, 9.42, 1.45], [10.05, 4.59, 9.55], [8.06, 3.66, 7.66], [11.44, 4.09, 6.91], [7.11, 1.08, 7.2], [6.63, 8.05, 5.0], [9.42, 3.39, 2.3], [0.66, 4.83, 1.98], [0.86, 3.13, 4.42], [7.45, 5.65, 9.95], [5.23, 3.06, 7.33], [7.71, 7.92, 8.73], [5.58, 7.31, 11.67], [0.95, 3.77, 9.52], [6.85, 2.05, 1.51]], "Te": [[1.46, 8.0, 2.13], [4.82, 4.67, 6.1], [8.24, 8.34, 0.6], [6.73, 2.48, 8.4], [5.65, 0.09, 4.69], [6.55, 6.92, 3.48], [8.6, 4.55, 5.93], [11.04, 3.16, 8.88], [9.97, 9.45, 3.37], [11.66, 1.48, 4.44], [7.27, 0.16, 1.45], [11.36, 8.28, 10.11], [8.52, 0.0, 6.19], [1.02, 5.01, 5.95], [9.33, 5.3, 2.22], [2.74, 3.29, 10.75], [2.67, 10.55, 4.95], [7.7, 2.74, 3.2], [5.6, 6.29, 9.86], [8.09, 9.77, 8.98], [11.38, 11.16, 7.35], [9.02, 6.36, 8.98], [10.41, 0.41, 11.07], [4.04, 1.49, 1.79], [2.2, 11.06, 10.26], [4.99, 8.06, 6.26], [0.47, 5.35, 0.01], [2.19, 7.14, 8.38], [3.33, 1.18, 7.87], [4.75, 8.73, 0.92]], "Ti": [[0.97, 11.26, 2.08], [1.24, 3.13, 2.22], [5.76, 11.55, 10.24]]}}, "density": {"method": "The volume that VASP's r²SCAN+rVV10 gave after the learned potential's quench.", "known_error": "It was 4% from the measured density (root mean square) in 45 oxide glasses and dense films.", "g_per_cm3": 5.17}, "thermal_conductivity": {"method": "Calculated by the harmonic theory of Allen and Feldman, in r²SCAN+rVV10 without spin, by our plane-wave PAW DFT code. That relaxed the cell's atoms again at its volume, to 0.003 eV/Å, and found its force constants by perturbation theory, at 500 eV and Γ. They were interpolated to 4×4×4 wavevectors, with the long-ranged forces of the Born charges. A mode's diffusivity sums its couplings to the others by the heat flux, and we gave that sum's delta function a Gaussian's standard deviation of 0.93 meV, which is four spacings of the lower half of the modes. The modes have Bose–Einstein statistics, and the structure is frozen at every temperature. Anharmonicity, the long free paths of sound waves, any electrons' heat and a film's interfaces are left out.", "known_error": "It usually reads low, and it failed its check on films. For about 55 bulk oxide glasses at room temperature, it gave a median 0.8 of the measured value, and 0.65 to 1.1 for eight in ten. About a quarter of those were measured as diffusivities, which we multiplied by our own heat capacities. For 19 oxide and nitride films the median was 0.8 too, but that range was 0.5 to 1.6, and it predicted the changes between one laboratory's films no better than assuming none. In–Zn and In–Ga–Zn oxides read 0.45 to 0.75, and no oxide of Hf or Zr could be checked. Other temperatures are nearly unchecked, and the cold values can be much lower still, as Si₃N₄'s was at 100 K.", "cautions": ["Some of these results are doubtful; see the notes after them."], "at_300_k_w_per_m_k": 0.483, "along_x_y_and_z_at_300_k_w_per_m_k": [0.447, 0.484, 0.519], "by_temperature_w_per_m_k": {"100 K": 0.276, "150 K": 0.355, "200 K": 0.411, "250 K": 0.453, "300 K": 0.483, "400 K": 0.523, "500 K": 0.546, "600 K": 0.56}, "notes_on_the_results": {"cautions": ["In this cell, some interpolated modes away from Γ are imaginary, and are left out."]}}, "dielectric_response": {"method": "Perturbation theory in r²SCAN+rVV10 by our DFT code, on a shifted 2×2×2 mesh, with the ions' part from the harmonic modes at Γ. One soft mode can dominate that part in a cell.", "known_error": "These weren't themselves checked against measurements. In 356 oxide cells both constants were a median 2% above those of a method in VASP, whose static constant erred by about 25% against measured oxides. That one was 1.6 to 1.8 times too high for five of nine films with much La or Zr, and only 0.4 to 0.6 of the four highest measured constants, those of Nb₂O₅, SrTa₂O₆, LaLuO₃ and a bismuth borate.", "electronic_dielectric_constant": 4.46, "static_dielectric_constant": 27.0, "mean_born_charges_e": {"O": -2.2, "Te": 4.37, "Ti": 4.74}}, "notes_on_the_results": {"remarks": ["One melt gave no relaxation. The relaxation stalled."]}, "run_times": ["r²SCAN+rVV10 relaxation, perturbation theory with a field and Allen–Feldman sums in our DFT code (99 atoms): 778 s on 16 vCPUs (AMD EPYC)."]}